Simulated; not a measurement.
{"formula": "GdIr2", "space_group": "Fd-3m", "property": "relaxed structure and ground state", "method": {"name": "vdW-DF-cx", "program": "VASP 6.6.1", "in_general": "The crystal is relaxed with density functional theory in VASP, a plane-wave PAW code, using vdW-DF-cx, a nonlocal van der Waals functional, with spin. DFT starts from a learned potential's guess (PET-MAD or PET-OMat) where that lies near the starting structure, and from the starting structure too where the guess goes far. A few collinear magnetic orders are tried wherever a moment survives, and the relaxation keeps the starting symmetry unless such an order lowers it. All this is at 0 K, for perfectly ordered crystals, without zero-point energy, spin–orbit coupling or a Hubbard U. VASP gives the energies, forces and stresses, and our own optimiser moves the atoms and the cell, with the stress corrected for the finite cutoff."}, "caution": "Some of these results are doubtful; see the notes after them.", "structure": {"origin_choice": 2, "cell": {"a": 7.528}, "sites": [["Gd", "8a", 0.125, 0.125, 0.125], ["Ir", "16d", 0.5, 0.5, 0.5]], "relaxed_in": "vdW-DF-cx", "starting_structure": "a measured one from the Crystallography Open Database", "before_relaxation": {"space_group": "Fd-3m", "origin_choice": 2, "cell": {"a": 7.55}, "sites": [["Gd", "8a", 0.125, 0.125, 0.125], ["Ir", "16d", 0.5, 0.5, 0.5]]}}, "values": {"volume_Å3_per_atom": 17.77, "density_g_per_cm3": 16.87, "formation_energy_eV_per_atom": -0.784, "band_gap_eV": 0.0, "magnetic_order": "ferromagnetic", "net_spin_moment_μB_per_formula_unit": 7.02, "largest_atomic_spin_moment_μB": 6.97}, "measured": ["Measured at an unlisted temperature: a = 7.550 Å (Compton and Matthias, Acta Crystallographica 12, 651, 1959; COD 2310173). The relaxed volume is 0.9% smaller."], "notes_on_the_results": {"notes": ["Relaxed GdIr₂: space group Fd-3m, 6 atoms in the primitive cell, 17.77 Å³ per atom, 16.87 g/cm³", "Neighbours: Gd has 12 Ir at 3.12 Å and 4 Gd at 3.26 Å. Ir has 6 Ir at 2.66 Å and 6 Gd at 3.12 Å [icosahedron].", "Formation energy: −0.784 eV per atom, from hcp Gd (space group P6_3/mmc, antiferromagnetic in vdW-DF-cx, unlike the real metal) and fcc Ir (space group Fm-3m).", "Magnetism: undecided, since the lowest states are too close to rank with confidence. One has opposed spins and no net moment, and the results here are for another, which is ferromagnetic, with a net moment of 7.02 μB per formula unit (μ₀M = 1.535 T). The moments within atomic spheres, whose radii are about 0.4 of each atom's shortest bond and so grow with it, are Gd 6.97, Ir −0.03 μB.", "This is the lowest state found from five collinear starts. On the structure relaxed from parallel spins, rougher runs with fewer k-points give the states these energies in meV per Gd, by the share of Gd–Gd pairs that are opposed: parallel, 0; 3/4 at 3.26 Å, +5.3; half at 3.26 Å, +6.1; 1/4 at 3.26 Å, +7.0; all at 3.26 Å, +8.8. With the full k-points, and relaxed only where that promised a gain, the best other state lies 5.5 meV per Gd higher.", "Band gap (vdW-DF-cx): none, so it is a metal. The density of states at the Fermi level, averaged over about 0.1 eV, is 0.46 per eV per atom. Its spin polarisation is 5%, in favour of the majority spin."]}, "run_times": {"this_calculation": ["VASP, vdW-DF-cx single point, 9 runs (spin-polarised): from 39 s (6 atoms, 4×4×4 k-mesh, light settings) to 9.9 min (12 atoms, 256 k-points) on 16 vCPUs, summing to 28 min.", "The learned potential PET-OMat, finite-difference Hessian to precondition DFT's relaxation (6 atoms): 9 s on 4 vCPUs (AMD EPYC).", "VASP, vdW-DF-cx relaxation (6 atoms, 6×6×6 k-mesh, spin-polarised, 3 steps): 3.9 min on 16 vCPUs (AMD EPYC).", "VASP, vdW-DF-cx single point with band energies (6 atoms, 8×8×8 k-mesh, bands at 45 k-points, spin-polarised): 2.9 min on 16 vCPUs (AMD EPYC).", "Together these used 9.4 vCPU-hours."]}}